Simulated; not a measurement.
{"formula": "LaNi3Ir2", "space_group": "Cmmm", "property": "relaxed structure and formation energy", "method": {"name": "r²SCAN", "program": "dft", "known_error": "On alloys and other crystals with few anions or none in our tests, it missed measured formation enthalpies by 0.05 eV per atom and volumes by 1.5% on average. Its competing phases and elements may have used any of our builds. Put on one zero, their energies agreed within 0.13 meV per atom in nine of ten, but about one magnetic run in fifty ended in another state."}, "notes": ["A learned potential took the relaxation's first steps, and DFT finished it. No distortion of lower symmetry was looked for, except any that an order of spins or orbitals brings, so the crystal may be unstable against one.", "The values with spin–orbit coupling rest on a further run, with no atom moved. All the others leave it out.", "The hull is built from a list of measured and predicted phases of these elements, in the same method. Most of those were relaxed by a learned potential and then loosely by DFT, which in a few left the potential's cell as it was.", "In our tests the cohesive energies of 22 transition metals missed by 0.4 eV per atom on average, and a compound carries its elements' errors in proportion.", "The states at the Fermi level are averaged over about 0.1 eV.", "A label such as Ni1 counts that element's sites, in the structure's order.", "The formation energy is relative to double hcp La, ferromagnetic fcc Ni and fcc Ir."], "structure": {"cell": {"a": 5.268, "b": 8.747, "c": 4.008}, "sites": [["La", "2a", 0, 0, 0], ["Ni", "2c", 0.5, 0, 0.5], ["Ni", "4i", 0, 0.3422, 0], ["Ir", "4f", 0.25, 0.25, 0.5]], "relaxed_in": "r²SCAN", "before_relaxation": {"source": "a guess, made by putting other elements into another crystal's structure, and relaxing or resizing it with learned potentials", "space_group": "Cmmm", "cell": {"a": 5.252, "b": 8.767, "c": 4.025}, "sites": [["La", "2a", 0, 0, 0], ["Ni", "2c", 0.5, 0, 0.5], ["Ni", "4i", 0, 0.3428, 0], ["Ir", "4f", 0.25, 0.25, 0.5]]}}, "values": {"formation_energy_eV_per_atom": -0.389, "energy_above_hull_meV_per_atom": 14, "cohesive_energy_eV_per_atom": 5.75, "band_gap_eV": 0.0, "states_at_fermi_level_per_eV_per_atom": 0.81, "unenhanced_sommerfeld_coefficient_mJ_per_K2_per_mol_of_atoms": 1.92, "density_g_per_cm3": 12.58, "volume_Å3_per_atom": 15.39, "magnetic_order": "none", "formation_energy_with_spin_orbit_eV_per_atom": -0.397, "band_gap_with_spin_orbit_eV": 0.0, "states_at_fermi_level_with_spin_orbit_per_eV_per_atom": 0.85, "dimensions_of_bonding": 3, "is_polar": false, "nearest_neighbours_Å": {"Ni–Ni": 2.43, "Ni–Ir": 2.53, "La–Ni": 2.97}, "neighbours": {"La": "10 Ni (4 at 2.97, 2 at 2.99 and 4 at 3.31 Å), 8 Ir at 3.25 Å and 2 La at 4.01 Å", "Ni1": "4 Ni at 2.43 Å, 4 Ir at 2.55 Å and 4 La at 3.31 Å [icosahedron]", "Ni2": "5 Ni (2 at 2.43, 1 at 2.76 and 2 at 3.09 Å), 4 Ir at 2.53 Å and 3 La (2 at 2.97 and 1 at 2.99 Å)", "Ir": "6 Ni (4 at 2.53 and 2 at 2.55 Å), 2 Ir at 2.63 Å and 4 La at 3.25 Å [icosahedron]"}, "lowest_mixture_of_other_formulas": [{"formula": "LaIr2", "space_group": "Fd-3m", "share_of_atoms": 0.5, "formation_energy_eV_per_atom": -0.781, "structure_is_from": "the Materials Project"}, {"formula": "Ni", "share_of_atoms": 0.5}], "energy_above_that_mixture_meV_per_atom": 1}, "notes_on_the_results": {"notes": ["The crystal lies 14 meV per atom above another structure of this formula, one built by analogy with a form of LaIr₂Zn₃, in space group P6/mmm. That structure has a formation energy of −0.404 eV per atom and 15.4 Å³ per atom, and is listed with 18 atoms in its primitive cell. On its own mesh of k-points, that structure's gap is zero in r²SCAN.", "The relaxed crystal is itself among the listed phases, one built by analogy with a form of LaNi₃Rh₂.", "No lower state came from starting with parallel or opposed spins."]}, "run_times": {"relaxation_and_ground_state": ["The learned potential PET-OMat, first guess at the structure, which DFT may not use (6 atoms): 8 s on 4 vCPUs (AMD EPYC).", "r²SCAN single point, 17 runs: from 8 s (6 atoms, 360 k-points, light settings) to 43 s (6 atoms, 360 k-points, spin-polarised, light settings) on 4 vCPUs (AMD EPYC), summing to 5.3 min.", "r²SCAN single point (12 atoms, 180 k-points, spin-polarised, light settings): 12 s on 16 vCPUs (AMD EPYC).", "r²SCAN relaxation (6 atoms, 420 k-points, 5 steps): 18 s on 4 vCPUs (AMD EPYC).", "r²SCAN relaxation (6 atoms, 960 k-points, 4 steps): 12 s on 16 vCPUs (AMD EPYC).", "r²SCAN single point with band energies (6 atoms, 504 k-points, bands at 382 k-points): 9 s on 16 vCPUs (AMD EPYC).", "r²SCAN single point with density of states (6 atoms, 216 k-points, 1,728-point k-mesh for the density of states): 17 s on 4 vCPUs (AMD EPYC).", "r²SCAN+SOC single point with density of states (6 atoms, 216 k-points, 1,728-point k-mesh for the density of states): 18 s on 16 vCPUs (AMD EPYC).", "Together these used 38 vCPU-minutes."]}}